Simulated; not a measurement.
{"formula": "NaAlI4", "space_group": "Pnma", "property": "lattice thermal conductivity", "of": {"temperature_K": 300}, "method": {"name": "the phonons' Boltzmann equation with three-phonon, four-phonon and isotope scattering, and wave-like tunnelling between branches, on forces from r²SCAN+rVV10", "program": "The DFT code, phono3py 4.13 and FourPhonon 1.3, with our own scripts for the force constants", "known_error": "In our tests near 300 K, some in PBEsol, crystals that were too anharmonic for this method or had imaginary modes came out at 0.3 to 4 times the measured value."}, "notes": ["An element's sites are numbered in the order in which the structure lists them.", "Wavevectors q are in the reciprocal axes of the conventional cell.", "The values leave out spin–orbit coupling.", "The remaining notes are on the crystal's structure and ground state.", "The gap of a halide in r²SCAN+rVV10 is typically 25 to 35% too narrow, by our tests.", "With spin–orbit coupling a gap in r²SCAN+rVV10 is usually too narrow, so it needn't be nearer the real one than the gap without."], "caution": "Some of these results are doubtful; see the notes after them.", "values": {"conductivity_W_per_m_K": null}, "structure": {"cell": {"a": 14.714, "b": 8.063, "c": 8.014}, "sites": [["Na", "4c", 0.1523, 0.25, 0.0532], ["Al", "4c", 0.3986, 0.25, 0.3026], ["I", "4c", 0.0367, 0.25, 0.3855], ["I", "4c", 0.4483, 0.25, 0.6075], ["I", "8d", 0.2023, 0.4987, 0.7399]], "relaxed_in": "r²SCAN+rVV10", "starting_structure": "a measured one from the Crystallography Open Database"}, "ground_state": {"method": "r²SCAN+rVV10", "program": "dft", "energy_above_hull_meV_per_atom": 0, "magnetic_order": "none"}, "notes_on_the_results": {"notes": ["The conductivity isn't settled, since at 300 K the calculated widths of its phonons are on average 12.8% of their frequencies, and we trust this perturbation theory only up to 8%. Without four-phonon scattering, whose calculated rates are unsure once they are so high, the mean width would be 8.5%. The fitted force constants give no imaginary phonon.", "The solution itself came to 0.23 W/(m K), as a mean over directions. That and the figures below may be far off, and count as no values. In our tests, crystals that were too anharmonic mostly came out at 0.4 to 0.9 times their measured conductivities, but CuI at 4 times. The force constants were fitted to the forces in 58 randomly displaced supercells, with Born charges found by perturbation theory with r²SCAN.", "By direction, the solution came to 0.21 W/(m K) along a, 0.24 along b and 0.23 along c.", "The heat capacity is 1.00 MJ/(m³ K). In displacements as large as classical thermal motion's, the cubic forces are 23% of the harmonic ones. The strongest bonds set that figure, which says little of a loosely held atom. Over all the modes, most of which carry little heat, the phonons' widths are on average 12.8% of their frequencies, and would be 8.5% without four-phonon scattering. Four-phonon collisions make 23% of the scattering of those that carry the heat.", "Half of the heat is carried by phonons below 17 cm⁻¹, and nine tenths below 61, in a spectrum that reaches 366 and whose widest gap runs from 148 to 312. Half is carried by free paths of over 6.4 nm, in modes that hold 0.94% of the heat capacity. Half is carried by phonons that are faster than 1.1 km/s, and half by those that live longer than 5.6 ps. These medians follow whichever modes still carry the heat, so more scattering can raise them.", "By frequency, in steps of 50 cm⁻¹ from zero, the shares of the heat are 89, 5, 1, 0, 0, 0 and 3%, with 2% above 350. By branch, counted from the lowest at each wavevector, the first 6 carry 18, 24, 19, 6, 1 and 2%, and the other 66 together 29%.", "These are the 8 modes with the largest shares of the heat on this mesh of 245 wavevectors, each with its number of equivalent wavevectors, its frequency, speed and lifetime, and their joint share: branch 3 at q = (1/5, 0, 0), ×2, 10 cm⁻¹, 2.2 km/s, 24 ps, 4.0%; branch 3 at q = (0, 0, 1/7), ×2, 12 cm⁻¹, 2.0 km/s, 15 ps, 3.0%; branch 4 at q = (1/5, 0, 1/7), ×4, 16 cm⁻¹, 2.1 km/s, 8.3 ps, 2.9%; branch 2 at q = (1/5, 1/7, 1/7), ×8, 13 cm⁻¹, 1.3 km/s, 11 ps, 2.7%; branch 3 at q = (0, 1/7, 0), ×2, 14 cm⁻¹, 2.0 km/s, 13 ps, 2.6%; branch 2 at q = (1/5, 1/7, 0), ×4, 10 cm⁻¹, 1.4 km/s, 17 ps, 2.5%; branch 2 at q = (1/5, 0, 1/7), ×4, 9 cm⁻¹, 1.1 km/s, 18 ps, 1.9%; branch 3 at q = (1/5, 1/7, 0), ×4, 15 cm⁻¹, 1.8 km/s, 6.9 ps, 1.8%. The modes nearest Γ also stand for the longer waves that the mesh misses, so their shares, and those of the lowest frequencies, depend on the mesh. The four-phonon rates are sampled at random, so the lifetime and share of a mode that is scattered mostly that way can be far off.", "It would be 24% higher without four-phonon scattering, the same with one isotope of each element, and the same by relaxation times, which treat every collision as resisting the flow. Tunnelling between modes gives 36% of it, or 0.08 W/(m K), which is left out of the shares of the heat above. Our own correction for the longest sound waves, which phono3py's mesh samples poorly, gives 9% of the conductivity. In grains of 100 nm, whose walls scatter every phonon, it is 0.21 W/(m K), or 91% as much. That includes 0.08 W/(m K) of tunnelling, which was calculated again with the walls' scattering added to the modes' widths. Of the heat in those grains, tunnelling aside, half is carried below 18 cm⁻¹ and nine tenths below 67, and the lowest three branches carry 58%. With tunnelling, the conductivity within such a grain is 0.20 W/(m K) along a, 0.23 along b and 0.21 along c. Tunnelling isn't calculated again for the mean values without four-phonon scattering and with one isotope of each element, but is held at 0.08 W/(m K).", "By the fitted force constants, the lowest optical mode at Γ is 16 cm⁻¹, with 75% of its kinetic energy on I (69% on I3) and 24% on Na; and the lowest mode of the waves that double the cell, at q = (1/2, 0, 0), is 10 cm⁻¹, moving the atoms mostly along b, with 89% of its kinetic energy on I (48% on I3 and 22% on I1). Under 40 cm⁻¹ the fit can be off by tens of cm⁻¹, and can hide a weak instability. A mode can be low because its atoms are heavy, so these shares needn't show which atom is held most loosely.", "At 300 K its phonons are strongly damped. Heat then also shifts their frequencies, which is left out, and can change the value by a third or more.", "A separate calculation of its harmonic spectrum, by frozen waves, found no imaginary mode at its own wavevectors.", "The remaining notes are on the crystal's structure and ground state.", "The ground state's band edges weren't searched for again with spin–orbit coupling, so its gap with that may be too wide."]}, "run_times": {"this_property": ["Drawing of randomly displaced supercells: 1 s on 4 vCPUs (AMD EPYC).", "r²SCAN+rVV10 single point, 62 runs: from 14 s (72 atoms, 2 k-points) to 58 s (120 atoms, 3 k-points) on 16 vCPUs, summing to 27 min.", "r²SCAN DFPT permittivity and Born charges with their ground state (24 atoms, 18 k-points, further k-points of its own for the field's response): 65 s on 16 vCPUs (AMD EPYC).", "phono3py and FourPhonon, phonon Boltzmann transport with three-phonon scattering and randomly sampled four-phonon processes, after a fit of force constants to given forces (24 atoms, 245 three-phonon q-points): 6.6 min on 16 vCPUs (AMD EPYC).", "Together these used 9.3 vCPU-hours."]}}